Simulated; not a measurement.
{"formula": "V2GaC", "space_group": "P6_3/mmc", "property": "vacancy", "of": {"defect": "Ga vacancy", "charge": 0}, "method": {"name": "r²SCAN supercell, relaxed in a fixed cell", "program": "dft", "known_error": "In 25 pure metals the vacancy's energy was 0.3 eV from the measured one on average and up to 1.1 eV off; no alloy or metallic compound was checked, and of magnetic compounds only two oxides, whose O vacancies were 0.3 and 0.9 eV too high."}, "notes": ["It is in a supercell of 96 atoms that repeats every 10.1 Å.", "In the compound the chemical potential of Ga is at most its element's, and wherever it is lower, the vacancy costs less by as much."], "structure": {"cell": {"a": 2.917, "c": 12.777}, "sites": [["V", "4f", "1/3", "2/3", 0.586], ["Ga", "2c", "1/3", "2/3", 0.25], ["C", "2a", 0, 0, 0]], "relaxed_in": "r²SCAN", "starting_structure": "a calculated one from the Materials Project"}, "values": {"formation_energy_with_its_atom_put_in_its_element_eV": 2.28, "the_same_with_no_atom_moved_eV": 2.47, "element_as": "α-Ga (space group Cmce)", "change_of_net_moment_muB": 0.0}, "ground_state": {"method": "r²SCAN", "program": "dft", "energy_above_hull_meV_per_atom": 0, "magnetic_order": "none"}, "notes_on_the_results": {"notes": ["Relaxing moves the nearest atoms: 6 V by 0.01 Å outwards on average; 6 Ga by 0.11 Å inwards on average.", "A learned potential (PET-OMat) gave DFT its first guess, and found no other low minimum by pushing the atoms around this vacancy."]}, "run_times": {"this_property": ["The learned potential PET-OMat, relaxations of a supercell with a vacancy (95 atoms, 1 defect position): 51 s on 16 vCPUs (AMD EPYC).", "r²SCAN relaxation in a fixed cell, 2 runs (3×3×3 k-mesh, 4 steps): 5.5 min (95 atoms) and 8.4 min (96 atoms) on 16 vCPUs (AMD EPYC).", "r²SCAN single point, 4 runs (95 atoms): from 94 s (3×3×3 k-mesh) to 11 min (3×3×3 k-mesh, spin-polarised) on 16 vCPUs (AMD EPYC), summing to 25 min.", "r²SCAN single point, 2 runs (8 atoms): 2 s (324 k-points) and 14 s (2,160 k-points) on 4 vCPUs.", "Together these used 11 vCPU-hours.", "Its runs, timed or not, include those on the perfect crystal, but not any shared ones behind its element's energy."]}}